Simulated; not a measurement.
{"formula": "Ag2SnGeS4", "space_group": "Pmn2_1", "property": "Seebeck coefficient against doping and temperature", "of": {"carriers": "electrons"}, "method": {"name": "Boltzmann equation at a constant relaxation time, on r²SCAN's bands with spin–orbit coupling", "program": "The DFT code and BoltzTraP2 26.3.1", "known_error": "In our only tests with gaps over 1 eV in r²SCAN, on three oxides and TiCoSb, whose gaps reach 2.2 eV, it fell short of all 14 measured coefficients, typically by a third. Our checks add no k-points between the lines that a note describes, so a value can occasionally be off by several times what they show, above all where many bands cross near an edge, as in a supercell."}, "notes": ["Each mass is that of one parabolic band with as many electrons and the same conductivity or Seebeck coefficient.", "The values without an axis are for grains of all orientations side by side.", "While one sign of carrier conducts, the coefficient depends on how the relaxation time changes with energy, and not on its length. The second set of values has scattering in proportion to the density of states, which in doped crystals missed measurements by more, nearly always falling short, and sometimes had the wrong sign.", "The highest power factor is sought among the dopings of 10¹⁷ to 10²¹ per cm³ that give the coefficient the carriers' own sign, and leave the Fermi level within 0.5 eV of the gap.", "Doping only moves the Fermi level in the static crystal's bands, which is crude at 10²¹ per cm³. Phonon drag and polarons are left out, and whether the crystal can be so doped or so heated isn't calculated.", "The remaining notes are on the crystal's structure and ground state.", "r²SCAN puts Cu's and Ag's filled d levels too high, so such a compound's gap is typically 0.6 to 1.1 eV too narrow, and can close."], "values": {"net_doping_per_cm3": [1e+18, 1e+19, 1e+20, 1e+21], "seebeck_coefficient_microvolt_per_K": {"300 K": [-599, -404, -226, -91], "600 K": [-718, -520, -325, -146], "900 K": [-761, -563, -366, -172]}, "seebeck_coefficient_with_scattering_by_density_of_states_microvolt_per_K": {"300 K": [-487, -292, -123, -44], "600 K": [-623, -425, -237, -102], "900 K": [-701, -503, -309, -144]}, "seebeck_coefficient_by_axis_microvolt_per_K": {"a": {"300 K": [-630, -434, -251, -101], "600 K": [-737, -538, -342, -156], "900 K": [-772, -574, -376, -178]}, "b": {"300 K": [-566, -371, -197, -86], "600 K": [-696, -498, -306, -137], "900 K": [-752, -554, -358, -171]}, "c": {"300 K": [-576, -381, -204, -76], "600 K": [-694, -496, -302, -128], "900 K": [-744, -546, -348, -160]}}, "conductivity_over_relaxation_time_1e18_per_ohm_m_s": {"300 K": [0.036, 0.36, 3.5, 31], "600 K": [0.031, 0.31, 3.1, 28], "900 K": [0.027, 0.27, 2.7, 25]}, "conductivity_over_relaxation_time_by_axis_1e18_per_ohm_m_s": {"a": {"300 K": [0.049, 0.49, 5.2, 54], "600 K": [0.052, 0.52, 5.2, 51], "900 K": [0.048, 0.48, 4.8, 46]}, "b": {"300 K": [0.014, 0.14, 1.2, 8.6], "600 K": [0.0096, 0.095, 0.92, 7.5], "900 K": [0.0077, 0.077, 0.76, 6.7]}, "c": {"300 K": [0.046, 0.45, 4.2, 29], "600 K": [0.032, 0.32, 3.1, 25], "900 K": [0.025, 0.25, 2.5, 22]}}, "undoped_seebeck_coefficient_microvolt_per_K": {"900 K": 150}, "undoped_seebeck_coefficient_with_scattering_by_density_of_states_microvolt_per_K": {"900 K": 328}, "undoped_seebeck_coefficient_by_axis_microvolt_per_K": {"a": {"900 K": 324}, "b": {"900 K": 376}, "c": {"900 K": -852}}, "undoped_conductivity_over_relaxation_time_1e18_per_ohm_m_s": {"900 K": 0.00042}, "undoped_conductivity_over_relaxation_time_by_axis_1e18_per_ohm_m_s": {"a": {"900 K": 0.00091}, "b": {"900 K": 0.00015}, "c": {"900 K": 0.00019}}, "undoped_carriers_of_each_sign_per_cm3": {"900 K": 6600000000000000.0}, "fermi_level_above_the_conduction_band_bottom_eV": {"300 K": [-0.1, -0.04, 0.03, 0.14], "600 K": [-0.28, -0.16, -0.04, 0.11], "900 K": [-0.49, -0.31, -0.13, 0.08]}, "conductivity_mass_in_electron_masses": {"300 K": [0.78, 0.78, 0.8, 0.92], "600 K": [0.9, 0.9, 0.92, 1.0], "900 K": [1.0, 1.0, 1.0, 1.1]}, "seebeck_mass_in_electron_masses": {"300 K": [2.3, 2.3, 2.6, 3.2], "600 K": [2.8, 2.8, 2.9, 2.9], "900 K": [2.7, 2.7, 2.7, 2.5]}, "highest_power_factor_over_relaxation_time_1e10_W_per_m_K2_s": {"300 K": 27, "600 K": 60, "900 K": 74}, "doping_at_that_power_factor_per_cm3": {"300 K": 6e+20, "600 K": 8e+20, "900 K": 9e+20}, "seebeck_coefficient_at_that_power_factor_microvolt_per_K": {"300 K": -119, "600 K": -160, "900 K": -182}, "gap_of_these_bands_eV": 1.74}, "structure": {"cell": {"a": 9.177, "b": 6.549, "c": 6.229}, "sites": [["Ag", "4b", 0.2464, 0.2007, 0], ["Sn", "2a", 0, 0.7357, 0.0324], ["Ge", "2a", 0, 0.3385, 0.4964], ["S", "2a", 0, 0.347, 0.1324], ["S", "2a", 0, 0.663, 0.6123], ["S", "4b", 0.2037, 0.1863, 0.5945]], "relaxed_in": "r²SCAN", "starting_structure": "a calculated one from the Alexandria database"}, "ground_state": {"method": "r²SCAN", "program": "dft", "energy_above_hull_meV_per_atom": 11, "magnetic_order": "none"}, "notes_on_the_results": {"notes": ["The bands have a gap of 1.74 eV, against a gap of 1.77 eV without spin–orbit coupling.", "Within 0.3 eV of their bottom, the conduction bands have minima at a point near k = (0, 0.48, 0.35) (2 valleys), at a point near k = (0.5, 0.22, 0.25) (4 valleys, in one spin–orbit branch, 0.04 eV higher), at a point near k = (0.5, 0.22, 0.25) (4 valleys, in one spin–orbit branch, 0.07 eV higher), at the zone-boundary point k = (0, 0.5, 0) (one valley, 0.10 eV higher) and further off at other points. Here k is in the reciprocal axes of the conventional cell. Valleys with a barrier of under 15 meV between them count as one. Where the coupling parts the spins, a valley that is named for a point may lie beside it. Where two bands cross, the interpolation can make the crossing look like a valley.", "The sums count the calculated bands' states within 1.2 eV of the band edges, with BoltzTraP2's limit on the Fermi function's argument (fd._FD_XMAX) set to 60. For the second set, our script finds the mean squared velocity at each energy in bins of 0.005 meV, on up to eight randomly shifted k-meshes.", "BoltzTraP2 interpolated the bands from 2,654 k-points that symmetry leaves distinct, and misses further points near the edges by about 1 meV. The crystal's lattice planes lie up to 9.2 Å apart, so each k-point near a band edge was put on a line of 12 across the zone, at right angles to those planes. As a check, the sums were repeated with lines of half as many, and with a Fourier series that is smoother from one line to the next, each time with other random shifts. That changes the given tables of Seebeck coefficients and conductivities by 5% or less, with a coefficient's size taken as at least 86 μV/K and at most 500.", "The undoped values hang on the gap, and the coefficient above all on the assumption that electrons and holes have the same relaxation time. At 900 K they hold only for a perfect crystal, since a real one's defects can outnumber so few carriers. At 300 and 600 K so few carriers cross the gap that they aren't given."]}, "run_times": {"this_property": ["r²SCAN+SOC single point with band energies, 5 runs (16 atoms, 24 k-points): from 21 s (bands at 26 k-points) to 4.4 min (bands at 189 k-points) on 16 vCPUs, summing to 14 min.", "r²SCAN+SOC single point with band energies, 10 runs (16 atoms, 24 k-points): from 3.5 min (bands at 207 k-points) to 4.8 min (bands at 208 k-points) on 16 vCPUs (Intel Xeon), summing to 42 min.", "BoltzTraP2, band interpolation and Boltzmann transport, 3 runs (16 atoms, 28 bands): from 61 s to 78 s (both of those: 2,654 irreducible k-points) on 4 vCPUs (AMD EPYC), summing to 3.4 min.", "BoltzTraP2, band interpolation and search for valleys (16 atoms, 28 bands, 585 irreducible k-points): 10 s on 4 vCPUs (Intel Xeon).", "Together these used 15 vCPU-hours."]}}